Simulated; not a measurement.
{"formula": "Mg2Au6Ga", "space_group": "P4_2/mnm", "property": "plasma frequency and Fermi velocity", "method": {"name": "r²SCAN", "program": "The DFT code and BoltzTraP2 26.3.1", "known_error": "In our tests on 28 metals, its plasma frequencies missed the measured ones by 13% in the median and were mostly too high, most of all in the magnets Fe and FeSn, at 1.7 and 2.6 times the measured."}, "notes": ["BoltzTraP2 interpolated the bands from 1170 irreducible k-points. The sums over the Fermi surface are at 300 K, without spin–orbit coupling. The plasma frequency is Drude's, unscreened. All electrons are taken to have one mean free path λ, which isn't calculated. Correlations that make electrons heavier are left out."], "structure": {"cell": {"a": 8.443, "c": 4.315}, "sites": [["Mg", "4f", 0.3002, 0.3002, 0], ["Au", "4g", 0.3705, 0.6295, 0], ["Au", "8i", 0.0273, 0.6726, 0], ["Ga", "2a", 0, 0, 0]], "relaxed_in": "r²SCAN", "starting_structure": "a calculated one from the Alexandria database"}, "values": {"plasma_frequency_eV": 5.75, "rms_fermi_velocity_1e5_m_per_s": 9.74, "resistivity_times_mean_free_path_1e-16_ohm_m2": 15.3, "lowest_plasma_frequency_eV": 5.24, "highest_plasma_frequency_eV": 6.66, "resistivity_times_mean_free_path_along_best_axis_1e-16_ohm_m2": 12.0, "resistivity_times_mean_free_path_along_worst_axis_1e-16_ohm_m2": 17.8}, "ground_state": {"method": "r²SCAN", "program": "dft", "energy_above_hull_meV_per_atom": 24, "magnetic_order": "none"}, "notes_on_the_results": {"notes": ["The plasma frequency is 5.24 eV in the ab plane and 6.66 along c, with a root mean square of 5.75. On their own k-mesh, these sums have 0.23 states per eV and atom at the Fermi level.", "The resistivity times λ is 17.8 × 10⁻¹⁶ Ω m² in the ab plane and 12.0 along c, with a harmonic mean of 15.3."]}, "run_times": {"this_property": ["r²SCAN single point with band energies, 10 runs (18 atoms, 160 k-points): from 11 s (bands at 36 k-points) to 77 s (bands at 585 k-points) on 16 vCPUs, summing to 7.5 min.", "BoltzTraP2, band interpolation and Boltzmann transport, 5 runs (18 atoms, 7 bands): from 9 s (36 irreducible k-points) to 18 s (1,170 irreducible k-points) on 4 vCPUs (AMD EPYC), summing to 67 s.", "Together these used 2.1 vCPU-hours."]}}